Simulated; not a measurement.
{"film": "amorphous In–Ga–Zn oxide (In:Ga:Zn = 1:1:2)", "defect": "an oxygen vacancy", "method": "Plane-wave PAW DFT in VASP 6.6.1, with the potentials In_d, Ga_d_GW, Zn, O and H, at 450 eV, in a periodic amorphous cell of about 72 metal atoms, made self-consistent at the one k-point (¼, ¼, ¼). Each run begins with a rough one in PBEsol, which in a charged cell gives a BRMIX warning, as it starts from neutral atoms. Every run is a single point at a structure that r²SCAN relaxed in our DFT code, in a cell that a learned potential had quenched. A defect's structure is a minimum from a search about one site. It needn't be the lowest there, nor its charge the stable one. The cell has one defect for about 100 O, and a uniform background cancels any charge. Its O are matched to the perfect film's by the least movement, which also names any vacant site, and a distance from the defect is from the nearest of that site and its H. The O K edge is the absorption of X-rays by one O's 1s electron, in the dipole approximation, as the mean of three polarisations. The cell is made self-consistent, without spin, with a whole 1s electron or half of one taken from that O and from the cell, in the meta-GGA r²SCAN or LAK. With that density held, the empty levels are found at four special k-points. A line's energy is its level, plus the cost in total energy of the whole hole in the same functional, plus one constant for each method, which puts crystalline ZnO's highest peak at 537.6 eV, the median of seven published spectra, which span 1.1 eV. Lines are Gaussians, 1 eV wide at half height, and there are no vibrations or excitations of a second electron. Everything is for 528 to 548 eV. The edge is where the cross-section first reaches 0.25 Mb, the mean energy is weighted by it, and a peak is a maximum that stands out by 3% of the highest. An initial-state shift is the depth of r²SCAN's 1s level with no hole, less the mean in the perfect cell. For that, the levels of the half of the atoms that lie furthest from the defect are aligned with the perfect cell's. The O is the hydroxyl's, or at a vacancy the one within 4 Å whose level the vacancy changes most, up or down. It's compared with the O at the same site of the perfect film. A film's spectrum would be the mean over all its O. In, Ga and Zn count as bonded to O within 2.65, 2.35 and 2.5 Å, and to H within 2.45, 2.2 and 2.25, and H to O within 1.3.", "film's_making": "The film is modelled by 8 cubic, periodic and stoichiometric cells of 162 atoms, with no surface and no hydrogen of their own. A learned potential cooled each from a melt, at 30 K/ps from 1,900 to 700 K, at no pressure. Most compositions were cooled more slowly, but those like this one then tend to crystallise. r²SCAN relaxed the cells to zero pressure, though a cube keeps a shear stress of about 1 GPa, and aged them: it put a vacancy (neutral, and +2) or a proton at each O, or a hydride beside each metal atom, relaxed, undid that and relaxed again, and kept any form that was over 0.04 eV lower with no O–O or metal–metal bond. A wider search can still find lower ones. A sputtered or ALD film isn't made so, and its structure may differ.", "known_errors": "At three sites in r²SCAN with a whole hole, a 3×3×3 mesh in place of the four k-points changed the cross-section by 1% on average, and moved the edge and peaks by at most 0.1 eV, though a faint peak can come or go. No larger cell was tried, and no second code has repeated a spectrum.", "lab_check": "Six measured peaks of crystalline β-Ga₂O₃, In₂O₃ and Mg(OH)₂ were compared with our nearest ones. On the scale that we had fixed beforehand, from the highest peaks of ZnO and MgO, r²SCAN's with a whole hole were 1.0 eV off on average, or 30% of the peaks' spacing, which misses our bar of 15%. That matched different peaks of MgO, so after seeing the spectra we set the scale here on ZnO alone. On it the miss is 0.5 eV (15%) with a whole hole in either functional, which is no fresh test. Half a hole does as well on the oxides, but gives no separate first peak in the hydroxide. The heights weren't checked, and we found no measured spectrum of a film like these or of a defect.", "series": "O K edges: oxygen vacancies in amorphous In–Ga–Zn oxide (In:Ga:Zn = 1:1:2)", "cell": {"name": "cell 2, site 115", "atoms_with_no_defect": "In18 Ga18 Zn36 O90", "side_Å": 12.79, "film's_density_g/cm³": 5.67}, "charge": "0", "metals_about_the_vacant_site_in_the_perfect_film": "InGaZn2", "atoms_within_4_Å_of_the_defect_or_described_below,_by_their_numbers_in_this_cell,_xyz_in_Å": "the vacant site: 0.00 0.00 0.00; Zn 44: 0.67 1.08 1.02; Zn 42: -0.89 1.24 -0.80; In 12: -0.71 -1.21 1.58; O 139: -1.48 -0.11 -2.07; O 111: 0.66 0.23 2.82; Ga 18: 0.07 -0.85 -2.80; O 88: 0.12 -2.87 0.74; O 119: 1.65 -0.02 -2.52; O 124: 2.43 -1.99 -0.55; O 90: 0.05 2.57 -2.02; O 112: 1.88 2.60 0.82; O 78: -2.75 1.87 -0.27; O 121: -2.23 0.01 2.49; O 117: 0.18 -2.60 -2.35; O 142: -0.79 2.75 2.13; Ga 31: 1.17 -3.44 -0.75; Ga 30: 3.20 -1.60 1.03; O 120: -2.64 -2.48 1.54; Zn 54: -3.38 -0.95 -1.90", "about_this_form": ["In r²SCAN this form's highest filled level lies 0.3 to 0.7 eV under the conduction edge. ", "The film doesn't go back once this defect is undone, so its changes include a lasting rearrangement."], "O": "atom 117", "is": "the most changed O within 4 Å", "neighbours_(and_how_many_O_each_metal_has)": "Ga at 1.80 Å (4 O), Ga at 2.06 Å (6 O), In at 2.11 Å (5 O)", "from_the_defect_Å": 3.51, "in_the_perfect_film": "Ga at 1.80 Å (4 O), Ga at 1.96 Å (6 O), In at 2.09 Å (5 O)", "moved_from_there_Å": 0.38, "initial-state_shift_in_r²SCAN_eV": -0.17, "of_which_the_change_from_the_perfect_film_eV": 0.25, "absorption_in_the_perfect_film": {"cross-section_in_Mb_at_every_0.5_eV_from_528_eV": {"r²SCAN, whole hole": "0.00 0.00 0.00 0.00 0.00 0.01 0.05 0.12 0.22 0.34 0.45 0.60 0.81 0.96 1.00 0.98 0.93 0.79 0.71 0.71 0.73 0.66 0.55 0.57 0.69 0.73 0.61 0.48 0.45 0.46 0.43 0.41 0.40 0.37 0.38 0.41 0.47 0.48 0.43 0.38 0.32", "r²SCAN, half a hole": "0.00 0.00 0.00 0.00 0.01 0.03 0.07 0.15 0.24 0.34 0.41 0.52 0.66 0.84 0.96 1.01 1.02 0.94 0.88 0.91 0.90 0.74 0.66 0.74 0.88 0.88 0.74 0.65 0.64 0.61 0.56 0.52 0.47 0.45 0.46 0.53 0.57 0.55 0.50 0.42 0.37", "LAK, whole hole": "0.00 0.00 0.00 0.00 0.00 0.02 0.06 0.14 0.25 0.35 0.47 0.63 0.80 0.89 0.94 0.96 0.94 0.80 0.69 0.67 0.66 0.58 0.49 0.54 0.67 0.70 0.58 0.47 0.46 0.47 0.44 0.43 0.40 0.37 0.37 0.40 0.45 0.45 0.41 0.36 0.31"}, "peaks_in_eV_(and_Mb)": {"r²SCAN, whole hole": "534.9 (1.00), 537.9 (0.73), 540.3 (0.74), 546.2 (0.48)", "r²SCAN, half a hole": "535.8 (1.03), 537.7 (0.92), 540.2 (0.91), 545.9 (0.57)", "LAK, whole hole": "535.7 (0.97), 540.3 (0.71), 546.2 (0.46)"}, "edge_eV": {"r²SCAN, whole hole": 532.12, "r²SCAN, half a hole": 532.04, "LAK, whole hole": 532.02}, "mean_energy_eV": {"r²SCAN, whole hole": 539.0, "r²SCAN, half a hole": 539.34, "LAK, whole hole": 538.94}}, "absorption_with_the_defect": {"cross-section_in_Mb_at_every_0.5_eV_from_528_eV": {"r²SCAN, whole hole": "0.00 0.00 0.00 0.00 0.00 0.02 0.08 0.19 0.31 0.51 0.75 0.83 0.79 0.83 0.96 1.01 0.89 0.75 0.69 0.65 0.56 0.54 0.58 0.63 0.65 0.60 0.51 0.44 0.40 0.38 0.39 0.38 0.35 0.34 0.34 0.36 0.44 0.51 0.50 0.45 0.40", "r²SCAN, half a hole": "0.00 0.00 0.00 0.00 0.01 0.04 0.10 0.18 0.30 0.45 0.62 0.80 0.86 0.84 0.94 1.08 1.07 0.95 0.86 0.75 0.69 0.74 0.78 0.79 0.82 0.75 0.64 0.56 0.52 0.51 0.48 0.43 0.39 0.39 0.40 0.46 0.54 0.57 0.54 0.50 0.46", "LAK, whole hole": "0.00 0.00 0.00 0.00 0.00 0.03 0.10 0.21 0.35 0.56 0.74 0.76 0.74 0.80 0.93 1.01 0.91 0.75 0.66 0.59 0.51 0.50 0.54 0.58 0.61 0.59 0.50 0.43 0.40 0.39 0.39 0.39 0.36 0.34 0.34 0.36 0.43 0.50 0.48 0.43 0.38"}, "peaks_in_eV_(and_Mb)": {"r²SCAN, whole hole": "533.4 (0.83), 535.4 (1.02), 539.9 (0.65), 546.7 (0.52)", "r²SCAN, half a hole": "535.7 (1.10), 539.9 (0.82), 546.4 (0.57)", "LAK, whole hole": "533.3 (0.77), 535.5 (1.01), 540.1 (0.62), 546.6 (0.50)"}, "edge_eV": {"r²SCAN, whole hole": 531.77, "r²SCAN, half a hole": 531.82, "LAK, whole hole": 531.66}, "mean_energy_eV": {"r²SCAN, whole hole": 538.74, "r²SCAN, half a hole": 538.99, "LAK, whole hole": 538.7}}, "change_from_the_perfect_film_eV": {"edge": {"r²SCAN, whole hole": -0.35, "r²SCAN, half a hole": -0.22, "LAK, whole hole": -0.36}, "mean energy": {"r²SCAN, whole hole": -0.26, "r²SCAN, half a hole": -0.35, "LAK, whole hole": -0.25}}, "run_times": ["r²SCAN ground state, with core levels and field gradients, in VASP, 2 runs (161 to 162 atoms): 493 to 608 s each on 16 vCPUs (AMD EPYC, Intel Xeon).", "r²SCAN single point with a core hole, and its absorption at that density, in VASP, 2 runs (161 to 162 atoms): 2,098 to 2,777 s each on 16 vCPUs (AMD EPYC).", "r²SCAN single point with half a core hole, and its absorption at that density, in VASP, 2 runs (161 to 162 atoms): 2,340 to 2,777 s each on 16 vCPUs (AMD EPYC, Intel Xeon).", "LAK single point with a core hole, and its absorption at that density, in VASP, 2 runs (161 to 162 atoms): 2,169 to 2,289 s each on 16 vCPUs (AMD EPYC).", "LAK ground state, with core levels and field gradients, in VASP, 2 runs (161 to 162 atoms): 967 to 1,040 s each on 16 vCPUs (AMD EPYC)."]}